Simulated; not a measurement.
{"formula": "Cs2ThMo3O12", "space_group": "Pnnm", "property": "orbital make-up of the electronic states", "method": {"name": "r²SCAN, with Löwdin's projections of the states", "program": "our DFT code", "known_error": "In our tests on 61 crystals, our DFT code and VASP agreed within 0.05 eV on a centre and 1 point on a share nine times in ten, but another choice of orbitals often changes a share by 10 to 60% of itself, and typically moves a centre by 0.1 eV, or by 0.3 for an early metal's d and 0.7 for a metal's p."}, "notes": ["Our DFT code projects the states on free atoms' orbitals, made orthogonal by Löwdin's method, and our own script averages over energy, so counts and shares are approximate.", "A shell's centre is the mean energy of the middle 80% of its filled states, over all its element's atoms, and its marks are the means around their 10% and 90% points. Its count includes its share of the bonds, so a formally empty shell has one too.", "What a shell has below the lowest energy that is counted, as in the 2s bands of N, O and F, is left out, so its count can be short.", "Energies are from the valence-band top, and states are counted down to −12 eV, or −17 for Cs 5p. A shell may have gaps between its marks, so its centre is a mean and needn't be a level. Weight in a distant band can pull a mark far out, and the centre too.", "The shares of the highest filled and the lowest empty state are means over any states that are degenerate with them. Those within 0.3 eV can differ, since a flatter band nearby can outweigh that state.", "In reality the 5f states of Th are much changed by spin–orbit coupling and by correlation, which are left out, so their figures are only a rough guide.", "The rest of the states lies in shells that aren't named, such as most elements' outer s, or in no orbital, as between the atoms. Most metals' empty p shells aren't projected on, so their neighbours' counts and shares take in part of that weight.", "The empty d shell of Cs isn't projected on, so the other atoms' shares take in part of that weight.", "The d shell of Th is wide enough to take in part of the neighbours' states, so its weight in the filled states can be too high.", "The f shell of Th is empty in the free atom, so its count is mixed in from other states, and its weight in the filled states depends much on the projection.", "r²SCAN puts the empty f levels of Th too low, so their share of the lowest empty states can be too high.", "These states are calculated without spin–orbit coupling, which would split Cs 5p, Th 5f and Th 6d.", "The remaining notes are on the crystal's structure and ground state.", "In a wide-gap oxide of Ti, V, Nb, Ta, Mo or W, the gap in r²SCAN is typically 0 to 15% below the measured edge of absorption, by our tests."], "values": {"filled_shells": {"Cs 5p": {"electrons_per_atom": 6.0, "centre_eV": -5.43, "lower_mark_eV": -5.8, "upper_mark_eV": -4.4}, "Th 6d": {"electrons_per_atom": 1.3, "centre_eV": -3.02, "lower_mark_eV": -4.4, "upper_mark_eV": -0.9}, "Th 5f": {"electrons_per_atom": 0.6, "centre_eV": -1.8, "lower_mark_eV": -3.6, "upper_mark_eV": -0.4}, "Mo 4d": {"electrons_per_atom": 3.4, "centre_eV": -3.39, "lower_mark_eV": -4.3, "upper_mark_eV": -2.4}, "O 2p": {"electrons_per_atom": 4.7, "centre_eV": -1.73, "lower_mark_eV": -3.9, "upper_mark_eV": -0.2}}, "shares_within_0.3_eV_of_the_valence_band_top_percent": {"O 2p": 96, "the rest": 3}, "shares_within_0.3_eV_of_the_conduction_band_bottom_percent": {"Mo 4d": 55, "O 2p": 32, "Th 5f": 4, "Th 6d": 3, "the rest": 6}, "shares_of_the_highest_filled_state_percent": {"O 2p": 97, "the rest": 3}, "shares_of_the_lowest_empty_state_percent": {"Mo 4d": 56, "O 2p": 30, "Th 6d": 5, "Th 5f": 4, "the rest": 6}}, "structure": {"cell": {"a": 5.259, "b": 9.823, "c": 27.043}, "sites": [["Cs", "4e", 0, 0, 0.2462], ["Cs", "4f", 0, 0.5, 0.4219], ["Th", "4e", 0, 0, 0.42], ["Mo", "4g", 0.0062, 0.3027, 0], ["Mo", "8h", 0.0051, 0.7006, 0.1479], ["O", "4g", 0.1191, 0.8583, 0], ["O", "4g", 0.254, 0.5724, 0], ["O", "8h", 0.1347, 0.1412, 0.1435], ["O", "8h", 0.1366, 0.6981, 0.2062], ["O", "8h", 0.2134, 0.3185, 0.0517], ["O", "8h", 0.2411, 0.4304, 0.145], ["O", "8h", 0.2431, 0.1885, 0.399]], "relaxed_in": "r²SCAN", "starting_structure": "a measured one from the Crystallography Open Database"}, "ground_state": {"method": "r²SCAN", "program": "our DFT code", "energy_above_hull_meV_per_atom": 0, "magnetic_order": "none"}, "notes_on_the_results": {"notes": ["The highest energy at which Cs 5p holds most of the states is −5.19 eV, and the next band begins 0.55 eV above that."]}, "run_times": {"this_property": ["Our DFT code, r²SCAN single point with density of states (72 atoms, 45 k-points, 198-point k-mesh for the density of states): 19 min on 16 vCPUs (Intel Xeon)."]}}